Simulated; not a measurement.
{"material": "HfO2 with Eu on 18.8% of the cation sites and compensating vacancies on 4.69% of the O sites, stress-free", "series": ["HfO2 with 6 X on cation sites and 3 anion vacancies, in a cell of 32 formula units, stress-free: the element X changes", "HfO2 with 2n Eu on cation sites and n anion vacancies, in a cell of 32 formula units, stress-free: the number n changes"], "method": "Plane-wave PAW DFT in our DFT code, with static nuclei, in a neutral periodic cell of 32 formula units, Hf26Eu6O61. Structures were searched with the learned potential PET-MAD, which also proposed the steps, and relaxed on r²SCAN+rVV10's forces at the k-point (¼, ¼, ¼). Values in r²SCAN, PBEsol and LDA are each relaxed again in that functional, on its own lattice, and HSE06's are single points on the r²SCAN+rVV10 structures. Energies, gaps and charges are taken on four k-points that include Γ, after a search for lower electronic states, which also tries spin in the main method, and in the others if the gap is narrow. A gap is between the last filled and the first empty level there, a defect's included. The smooth cutoff is centred at 570 eV, or 510 eV in HSE06. The cell's edges are free and its angles held. The polar phase's long axis is a, its polar and spacer layers alternate along b, and its polar axis is c. Space groups are those of the pure oxides. The starting state was tested for a plateau by relaxing its atoms further, towards 0.001 eV/Å, and then its cell if they moved, and any fall of over 0.5 meV per formula unit was kept. The reversed states and any minimum on a route weren't tested so. The cations are in one fixed quasi-random arrangement. The 4f shell of Eu is held in the core. Coordinations are Hoppe's effective ones, with their weighted bond lengths. The dopants' and vacancies' sites aren't searched again in the reversed state, so it can differ in energy. Uniform reversal is a climbing elastic band on which the rows of anions along c are held in step, as is the ions' net shift along a and b. The atoms are otherwise free. A barrier is its top over the starting state. That top wasn't tested for a second unstable direction, so a lower way may lie beside it. The polarisation is half the charge that a reversal moves along c, by Berry phases. Those phases, and the images' and the reversed state's energies, are at (¼, ¼, ¼). The steepest slope is the field along c at which the band's own path would run downhill throughout. Nothing is relaxed in a field, so it only estimates the intrinsic coercive field. Real films switch by nuclei and moving walls, at lower fields.", "known_errors": ["The checks against measurements give mean differences, for r²SCAN+rVV10 unless another method is named. Our marks were set beforehand. A value's is in brackets, and changes between compositions or stresses have to be within 50% of their size, with 80% going the right way.", "The polarisation by the tetragonal route, against spontaneous ones inferred from Y-doped HfO2 films: 12% off on 3 values (mark 20%). This met our marks.", "That polarisation, against √3 times the remanent one of (111) HfO2 films with Ce, Y or Zr: 2.1 times as large on 5 values (mark 20%); the changes are 46% off; 2 of 2 go the right way. This missed our marks. A remanent value counts only the part of a film that is polar and switches.", "The steepest slope of a uniform reversal's energy against its polarisation, on the route where it's least, against the coercive fields along c of (111) HfO2 films with Ce, Y or Zr: 7.7 times as large on 5 values (mark 50%). This missed our marks. Films switch by nuclei and moving walls.", "Barriers have no measured values. Other dopants weren't checked, nor the effects of vacancies or strain.", "VASP's r²SCAN+rVV10 differs by 4% on 22 barriers (of 74 meV per formula unit on average).", "In undoped crystals, on 24 barriers (of 106 meV per formula unit on average), the differences from the RPA are 5% for r²SCAN+rVV10, 7% for r²SCAN, 5% for PBEsol, 9% for LDA and 12% for HSE06.", "The free path is searched twice, the second time harder, and the lower sound one is kept. ", "Our DFT code warns that the Berry phases' mesh is coarse, but 2×2×4 k-points changed 15 polarisations by 0.3% at most.", "Another quasi-random arrangement of the dopants changed 48 uniform barriers by 11% on average, and 37 meV per formula unit at most."], "doubts": ["Some of these results are doubtful; see the notes after them."], "starting_state": {"r²SCAN+rVV10": {"a_b_c_A": [5.233, 5.128, 5.154], "volume_per_cation_site_A3": 34.58, "by_element": {"Eu": {"coordination": 6.7, "bond_A": 2.322, "bader_charge_e": 2.21}, "Hf": {"coordination": 6.4, "bond_A": 2.123, "bader_charge_e": 2.72}, "O": {"coordination": 3.3, "bond_A": 2.146, "bader_charge_e": -1.38}}, "mean_anion_shifts_from_fluorite_A": {"tetragonal_along_a": 0.276, "polar_along_c": 0.186, "antipolar_along_c": 0.175}}, "gap_eV": {"r²SCAN+rVV10": 4.5, "HSE06": 5.58}}, "uniform_reversal": {"by the tetragonal structure": {"motion": "The threefold oxygens go back through their fluorite sites, and the same layers end polar.", "no_band_to_a_reversed_state": "In r²SCAN+rVV10 the reversed state relaxed to a structure nearer to the tetragonal phase. It ended 0.32 Å rms from the pure tetragonal phase, with 1 atom over 0.7 Å from its sites, and 34% of the way to the polar phase.", "r²SCAN+rVV10": {"tetragonal_minimum": "a distorted one, in which only 25% of the Hf and Zr that could have eight bonds keep them", "anions'_mean_travel_against_the_cations_A": 0.216, "effective_charge_of_an_anion_over_that_travel_e": -1.99, "images": {"charge_switched_uC_per_cm2": [0.0, 3.5, 7.3, 14.4, 23.0, 31.7, 37.9], "energy_meV_per_formula_unit": [0.0, 5.6, 0.3, -7.5, -26.7, -51.0, -63.0], "largest_force_left_eV_per_A": 0.06}}, "top": {"r²SCAN+rVV10": {"a_b_c_A": [5.232, 5.131, 5.159], "volume_per_cation_site_A3": 34.63, "by_element": {"Eu": {"coordination": 6.7, "bond_A": 2.329, "bader_charge_e": 2.21}, "Hf": {"coordination": 6.4, "bond_A": 2.122, "bader_charge_e": 2.72}, "O": {"coordination": 3.3, "bond_A": 2.145, "bader_charge_e": -1.38}}, "mean_anion_shifts_from_fluorite_A": {"tetragonal_along_a": 0.265, "polar_along_c": 0.164, "antipolar_along_c": 0.15}}, "gap_eV": {"r²SCAN+rVV10": 4.5, "HSE06": 5.57}}}, "with the layers changing roles": {"motion": "The spacer layers turn polar as the polar ones turn into spacers. Halfway is the Pbcn structure, or the tetragonal one where the antipolar shift vanishes.", "no_band_to_a_reversed_state": "In r²SCAN+rVV10 the reversed state relaxed to a structure nearer to the tetragonal phase. It ended 0.35 Å rms from the pure tetragonal phase, with 2 atoms over 0.7 Å from its sites, and 21% of the way to the antipolar phase."}, "across the cation planes": {"motion": "The threefold oxygens go on through a plane of cations, by the Pbcm structure. That moves charge the opposite way to the other two routes.", "no_band_to_a_reversed_state": "In r²SCAN+rVV10 the reversed state relaxed to a structure nearer to the tetragonal phase. It ended 0.41 Å rms from the pure tetragonal phase, with 7 atoms over 0.7 Å from its sites, and 50% of the way to the polar phase."}}, "notes_on_the_results": {"doubts": ["The cell that is listed as the polar phase is strongly distorted, and lies 34% of the way to the antipolar phase. The other energies count from it.", "Of two searches for the stress-free polar phase, before any neutral vacancy was added, the less distorted cell was kept, which lay 34% of the way to another phase or variant. The other, at 36%, was 34 meV per formula unit lower in r²SCAN+rVV10."]}, "run_times": ["tighter r²SCAN+rVV10 relaxations of the phases in our DFT code, 12 runs (93 atoms): 72 to 299 s each on 8 vCPUs (AMD EPYC 9755).", "one route's r²SCAN+rVV10 relaxations and elastic bands in our DFT code, with starts and steps from PET-MAD, 3 runs (93 atoms): 574 to 1,762 s each on 8 vCPUs (AMD EPYC 9755).", "r²SCAN+rVV10 single points in our DFT code, with a search for lower electronic states and Bader charges (93 atoms): 1,442 s on 8 vCPUs (AMD EPYC 9755).", "the phases, bands and saddle relaxed again in r²SCAN, in our DFT code, with steps from PET-MAD (93 atoms): 571 s on 8 vCPUs (AMD EPYC 9755).", "tighter r²SCAN relaxations of the phases in our DFT code (93 atoms): 248 s on 8 vCPUs (AMD EPYC 9755).", "r²SCAN single points in our DFT code, with a search for lower electronic states (93 atoms): 327 s on 8 vCPUs (AMD EPYC 9755).", "the phases, bands and saddle relaxed again in PBEsol, in our DFT code, with steps from PET-MAD (93 atoms): 240 s on 8 vCPUs (AMD EPYC 9755).", "tighter PBEsol relaxations of the phases in our DFT code (93 atoms): 226 s on 8 vCPUs (AMD EPYC 9755).", "PBEsol single points in our DFT code, with a search for lower electronic states (93 atoms): 337 s on 8 vCPUs (AMD EPYC 9755).", "the phases, bands and saddle relaxed again in LDA, in our DFT code, with steps from PET-MAD (93 atoms): 244 s on 8 vCPUs (AMD EPYC 9755).", "tighter LDA relaxations of the phases in our DFT code (93 atoms): 187 s on 8 vCPUs (AMD EPYC 9755).", "LDA single points in our DFT code, with a search for lower electronic states (93 atoms): 300 s on 8 vCPUs (AMD EPYC 9755).", "HSE06 single points in our DFT code, with a search for lower electronic states (93 atoms): 48 s on one H100.", "r²SCAN+rVV10 single points in our DFT code, with a search for lower electronic states and Berry phases (93 atoms): 484 s on 8 vCPUs (AMD EPYC 9755).", "r²SCAN+rVV10 single points in our DFT code, with a search for lower electronic states, 2 runs (93 atoms): 281 to 395 s each on 8 vCPUs (AMD EPYC 9755, Intel Xeon 6975P-C)."]}